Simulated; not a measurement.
{"title": "Mo dissolved in ZrC", "series": ["Guests in ZrC, between the sites", "Guests in ZrC, on the Zr site", "Mo in conducting carbides, between the sites", "Mo in conducting carbides, on a metal's site"], "method": "Plane-wave PAW DFT in our DFT code, in a neutral periodic cell of the ideal crystal, of fixed size, at 0 K, with no zero-point energy or spin–orbit coupling. The learned potentials PET-MAD-S 1.6 and PET-OMat-S 1.0 proposed starting structures, and give none of the values. r²SCAN relaxed them with quicker settings: a 2×2×2 k-mesh, a smearing of 0.2 eV, coarser grids, larger cores for a host's late metals, and plane waves that fade out around 390 eV. r²SCAN's energies are single points at those structures, on a 5×5×5 mesh (interpolated from a coarser one) with that cutoff at 450 eV and a search for lower electronic and magnetic states, and are extrapolated from a smearing of 0.1 eV to none. PBEsol, RPBE and optB86b-vdW gave single points on the coarse mesh, with spin only where r²SCAN has moments and with those structures stretched to each one's own lattice, and take r²SCAN's correction for the mesh.", "definitions": "A solution energy is that of putting one guest atom in the crystal, and is positive where that costs energy. The guest comes from body-centred cubic Mo. A removed host atom goes to a reservoir at either of two limits. Each is where the host meets that pure element (hexagonal close-packed Zr; diamond) or, if that comes first, where the other element's vacancies cost nothing. Each method has its own limits, which are named as in r²SCAN. These are outer bounds, which ignore antisites, the host's other compounds and any that the guest would form. A relaxation volume is by how much the defect would swell a free crystal, from the cell's pressure. The strain energy is roughly what that swelling would take off the solution energy, and hasn't been taken off. A route's highest saddle includes the making of any vacancy, and so is its activation energy in equilibrium, along its easiest direction. Routes and sites that aren't listed aren't compared, and may be lower.", "known_errors": "These solution energies haven't been checked against measurements. Interstitials' barriers in compounds haven't been checked against measurements. In compounds, activation energies were on average 51% off the measured ones, and 9 of 10 were too high. That misses our mark for the values. In tests, a final mesh 1.6 times as dense moved 9 solution energies by 0.03 eV on average (0.9% of their size, and 0.06 eV at most). Cells of twice the size moved 15 solution energies by 0.05 eV on average (1.4% of their size, and 0.19 eV at most). VASP in our DFT code's place moved 9 solution energies by 0.01 eV on average (0.3% of their size, and 0.03 eV at most).", "doubts": ["Some of these results are doubtful; see the notes after them."], "host": {"name": "ZrC", "structure": "rock salt", "space_group": "Fm-3m (225)", "r²SCAN lattice constants, Å": [4.712, 4.712, 4.712], "r²SCAN bulk modulus, GPa": 230, "supercell": "128 sites, at least 13.33 Å from their images", "formation energy, eV per atom": {"r²SCAN": -1.06, "PBEsol": -0.93, "RPBE": -0.92, "optB86b-vdW": -0.99}, "r²SCAN mean Bader charges, e": {"Zr": 2.0, "C": -2.0}, "r²SCAN chemical potentials, in eV from the pure elements'": {"Zr-rich (where C vacancies cost nothing)": {"Zr": -0.98, "C": -1.14}, "C-rich": {"Zr": -2.13, "C": 0.0}}}, "sites": {"on the Zr site": {"solution energy, eV": {"against pure Zr": {"r²SCAN": 2.15, "PBEsol": 1.85, "RPBE": 1.92, "optB86b-vdW": 1.95}, "Zr-rich (where C vacancies cost nothing)": {"r²SCAN": 1.17, "PBEsol": 0.95, "RPBE": 0.96, "optB86b-vdW": 1.16}, "C-rich": {"r²SCAN": 0.03, "PBEsol": -0.02, "RPBE": 0.08, "optB86b-vdW": -0.02}}, "agreement": "r²SCAN, PBEsol, RPBE and optB86b-vdW put its value against pure Zr from 1.85 to 2.15 eV, a spread of 14% of r²SCAN's value.", "in r²SCAN": {"guest's nearest atoms' distances, Å": {"C": [2.26, 2.26, 2.27, 2.27, 2.29, 2.29]}, "guest's Bader charge, e": 1.57, "guest's Bader volume, Å³": 12.4, "guest's moment, μB": 0.0, "relaxation volume, Å³": -7.1, "those distances in the perfect crystal, Å": {"C": [2.36, 2.36, 2.36, 2.36, 2.36, 2.36]}, "guest's distance from the site, Å": 0.02, "largest move of a host atom, Å": 0.09, "strain energy of the fixed cell, eV": 0.02, "atoms around the guest (x y z from it, Å)": "C 0.01 -2.26 0.00; C -2.26 0.01 0.00; C 0.01 0.01 -2.27; C 0.01 0.01 2.27; C 2.29 0.01 0.00; C 0.01 2.29 0.00; Zr -2.34 -2.34 0.00; Zr 0.01 -2.34 -2.35; Zr -2.34 0.01 -2.35; Zr -2.34 0.01 2.35; Zr 0.01 -2.33 2.35; Zr 2.36 -2.33 0.00; Zr -2.33 2.36 0.00; Zr 0.01 2.36 -2.34; Zr 2.36 0.01 -2.34; Zr 2.36 0.01 2.35; Zr 0.01 2.36 2.35; Zr 2.36 2.36 0.00"}}, "added, as an interstitial": {"solution energy, eV": {"r²SCAN": 8.32, "PBEsol": 8.69, "RPBE": 8.21, "optB86b-vdW": 8.61}, "agreement": "r²SCAN, PBEsol, RPBE and optB86b-vdW put it from 8.21 to 8.69 eV, a spread of 6% of r²SCAN's value.", "in r²SCAN": {"form": "The guest lies off the sites, 2.03 Å from the nearest.", "guest's nearest atoms' distances, Å": {"C": [1.98, 1.98, 1.98, 1.99], "Zr": [2.49, 2.49, 2.49, 2.5]}, "guest's Bader charge, e": 0.98, "guest's Bader volume, Å³": 11.0, "guest's moment, μB": 0.0, "relaxation volume, Å³": 27.0, "atoms around the guest (x y z from it, Å)": "C -1.15 1.14 1.14; C 1.14 -1.15 1.14; C 1.14 1.14 -1.15; C -1.15 -1.15 -1.15; Zr 1.44 1.44 1.44; Zr -1.45 -1.45 1.42; Zr 1.42 -1.45 -1.45; Zr -1.45 1.42 -1.45", "strain energy of the fixed cell, eV": 0.31}}}, "compared": {"Zr-rich (where C vacancies cost nothing)": {"lowest of these sites": {"r²SCAN": "Zr site", "PBEsol": "Zr site", "RPBE": "Zr site", "optB86b-vdW": "Zr site"}, "each route's highest saddle over the guest on its lowest site, eV": {"as an interstitial": {"r²SCAN": 8.15, "PBEsol": 8.42, "RPBE": 8.03, "optB86b-vdW": 8.16}, "by Zr vacancies": {"r²SCAN": 11.7, "PBEsol": 11.87, "RPBE": 10.73, "optB86b-vdW": 11.97}}, "lowest of these routes": {"r²SCAN": "as an interstitial", "PBEsol": "as an interstitial", "RPBE": "as an interstitial", "optB86b-vdW": "as an interstitial"}}, "C-rich": {"lowest of these sites": {"r²SCAN": "Zr site", "PBEsol": "Zr site", "RPBE": "Zr site", "optB86b-vdW": "Zr site"}, "each route's highest saddle over the guest on its lowest site, eV": {"as an interstitial": {"r²SCAN": 9.3, "PBEsol": 9.39, "RPBE": 8.91, "optB86b-vdW": 9.34}, "by Zr vacancies": {"r²SCAN": 10.56, "PBEsol": 10.9, "RPBE": 9.85, "optB86b-vdW": 10.78}}, "lowest of these routes": {"r²SCAN": "as an interstitial", "PBEsol": "as an interstitial", "RPBE": "as an interstitial", "optB86b-vdW": "as an interstitial"}}}, "notes_on_the_results": {"doubts": ["The route by Zr vacancies has doubts, which its own record lists."]}, "run_times": ["r²SCAN relaxation of the perfect supercell, in our DFT code (128 atoms): 56 s on 16 vCPUs (AMD EPYC).", "r²SCAN single points at the full cutoff, on the fine mesh with a search for lower electronic states, and on the coarse mesh, in our DFT code, 6 runs (128 to 129 atoms): 455 to 4,053 s each on 16 vCPUs (AMD EPYC, Intel Xeon).", "single points in PBEsol, RPBE, optB86b-vdW, in our DFT code, 3 runs (128 to 129 atoms): 121 to 728 s each on 8 vCPUs (AMD EPYC).", "relaxations of a reference crystal or molecule in each functional, in our DFT code, 8 runs (1 to 8 atoms): 5 to 15 s each on 8 vCPUs (AMD EPYC).", "a search for single sites' forms with the learned potential PET-OMat-S 1.0, which only proposes structures (128 atoms): 61 s on 4 vCPUs (AMD EPYC).", "r²SCAN relaxations of one site, in our DFT code (128 atoms): 155 s on 8 vCPUs (AMD EPYC).", "a search for forms and paths with the learned potential PET-OMat-S 1.0, which only proposes structures (129 atoms): 644 s on 8 vCPUs (AMD EPYC).", "a stretch of the search for the lowest path, which is many r²SCAN relaxations and elastic bands, in our DFT code, 2 runs (129 atoms): 2 to 3,416 s each on 16 vCPUs (AMD EPYC, Intel Xeon).", "single points in HSE06, in our DFT code (129 atoms): 45 s on one H100."]}